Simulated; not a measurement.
{"formula": "CaMg3", "space_group": "Fm-3m", "property": "plasma frequency and Fermi velocity", "method": {"name": "r²SCAN", "program": "The DFT code and BoltzTraP2 26.3.1", "known_error": "In our tests on 28 metals, its plasma frequencies missed the measured ones by 13% in the median and were mostly too high, most of all in the magnets Fe and FeSn, at 1.7 and 2.6 times the measured."}, "notes": ["BoltzTraP2 interpolated the bands from 1183 irreducible k-points. The sums over the Fermi surface are at 300 K, without spin–orbit coupling. The plasma frequency is Drude's, unscreened. All electrons are taken to have one mean free path λ, which isn't calculated. Correlations that make electrons heavier are left out."], "caution": "The crystal's structure or ground state is in some doubt; see the notes after the results.", "structure": {"cell": {"a": 7.462}, "sites": [["Ca", "4a", 0, 0, 0], ["Mg", "4b", 0.5, 0.5, 0.5], ["Mg", "8c", 0.25, 0.25, 0.25]], "relaxed_in": "r²SCAN", "starting_structure": "a calculated one from the Materials Project"}, "values": {"plasma_frequency_eV": 5.09, "rms_fermi_velocity_1e5_m_per_s": 7.41, "resistivity_times_mean_free_path_1e-16_ohm_m2": 14.8}, "ground_state": {"method": "r²SCAN", "program": "dft", "energy_above_hull_meV_per_atom": 44, "magnetic_order": "none"}, "notes_on_the_results": {"notes": ["On their own k-mesh, these sums have 0.47 states per eV and atom at the Fermi level.", "The remaining notes are on the crystal's structure and ground state.", "The crystal's relaxation began in space group I4/mmm with 4 atoms in the primitive cell, and ended within 0.03 Å of the higher symmetry of space group Fm-3m.", "Learned potentials relaxed some other structures of this formula and put them higher, and DFT didn't calculate them, so one may still be lower."]}, "run_times": {"this_property": ["r²SCAN single point with band energies, 6 runs (4 atoms, 432 k-points): from 9 s (bands at 75 k-points) to 25 s (bands at 320 k-points) on 4 vCPUs (Intel Xeon), summing to 1.9 min.", "r²SCAN single point with band energies (4 atoms, 432 k-points, bands at 1,183 k-points): 10 s on 16 vCPUs (Intel Xeon).", "BoltzTraP2, band interpolation and Boltzmann transport, 4 runs (4 atoms): from 6 s (4 bands, 75 irreducible k-points) to 11 s (5 bands, 1,183 irreducible k-points) on 4 vCPUs (AMD EPYC), summing to 29 s.", "Together these used 12 vCPU-minutes."]}}